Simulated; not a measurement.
{"formula": "AgCdInS3", "space_group": "Cm", "property": "spin–orbit splittings at the band edges", "method": {"name": "r²SCAN with spin–orbit coupling", "program": "dft", "known_error": "In our tests on 11 semiconductors with no atom heavier than tellurium, r²SCAN's split-off energies were typically 5% under the measured ones (in Carrier and Wei, arXiv:cond-mat/0403409), while its gaps are usually too narrow, and its spin splittings have had only one test against measurement (Sakano et al., arXiv:1205.3005)."}, "notes": ["The bands, and so the gap, were made self-consistent with spin–orbit coupling, with no atom moved.", "Coordinates of k are in the reciprocal axes of the conventional cell.", "The remaining notes are on the crystal's structure and ground state.", "r²SCAN+rVV10 puts Cu's and Ag's filled d levels too high, so such a compound's gap is typically 0.6 to 1.1 eV too narrow, and can close."], "caution": "Some of these results are doubtful; see the notes after them.", "structure": {"cell": {"a": 13.644, "b": 4.071, "c": 5.881, "beta": 115.64}, "sites": [["Ag", "2a", 0, 0, 0], ["Cd", "2a", 0.3357, 0, 0.3373], ["In", "2a", 0.6627, 0, 0.651], ["S", "2a", 0.167, 0, 0.9071], ["S", "2a", 0.5003, 0, 0.2549], ["S", "2a", 0.829, 0, 0.5848]], "relaxed_in": "r²SCAN+rVV10", "starting_structure": "a calculated one, made by putting other elements into a structure from the Materials Project or the Crystallography Open Database and relaxing it with the learned potential PET-OMat"}, "values": {"r²SCAN_gap_without_the_coupling_eV": 0.61, "r²SCAN_gap_with_the_coupling_eV": 0.6, "valence_top_at": "near k = (0.86, 0, 0.01)", "conduction_bottom_at": "Γ", "valence_spin_splitting_meV": 2, "valence_spin_splitting_coefficient_α_eV_Å": 0.17, "conduction_spin_splitting_meV": 0, "conduction_spin_splitting_coefficient_α_eV_Å": 0.07}, "ground_state": {"method": "r²SCAN+rVV10", "program": "dft", "energy_above_hull_meV_per_atom": 20, "magnetic_order": "none"}, "notes_on_the_results": {"notes": ["r²SCAN's gap with the coupling, 0.60 eV, is well under HSE06's with spin–orbit coupling, 1.24, which can make the spin splittings many times too large.", "Without the coupling, neither edge is a threefold level that lies clear of the other bands, so no split-off energy is given.", "Spins at the valence edge: the band's two branches lie 2.3 meV apart. The edge lies 0.067 Å⁻¹ from the zone-boundary point k = (1, 0, 0), where time reversal makes them meet, and under 1 meV higher than the band there. Near that point they part by 2αk, with a linear coefficient α of 0.17 eV Å along [0 1 0] and next to nothing across it. The spins keep mostly to one axis, roughly along [1 0 1]. Their component along it makes up 99% of their squared length, with each direction of k weighted by its splitting squared.", "Spins at the conduction edge: the band's two branches lie within 1 meV of each other. Near Γ they part by 2αk, with a linear coefficient α of 0.07 eV Å roughly across [0 0 1] and next to nothing along it. The spins turn the opposite way to k as k goes round the point, in Dresselhaus's pattern. Their component along any one axis makes up at most 67% of their squared length, with each direction of k weighted by its splitting squared."]}, "run_times": {"this_property": ["r²SCAN single point, 2 runs (6 atoms): 4 s (64 k-points) and 16 s (243 k-points) on 4 vCPUs.", "r²SCAN single point with band energies (6 atoms, 144 k-points, bands at 283 k-points): 8 s on 16 vCPUs (AMD EPYC).", "r²SCAN single point with band energies (6 atoms, 144 k-points, bands at 10 k-points): 12 s on 4 vCPUs (Intel Xeon).", "r²SCAN+SOC single point with band energies (6 atoms, 120 k-points, with a search for the band edges): 45 s on 16 vCPUs (AMD EPYC).", "Together these used 16 vCPU-minutes."]}}